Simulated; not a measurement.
{"step": "Al(CH3)Cl2* → AlCl2* + CH3*", "face": "Mo(110)", "about": "Part of a network of reactions for the thermal atomic layer deposition of Mo on itself. The slab was cut from the crystal at rev-vdW-DF2's lattice (a = 3.149 Å), and is 6.7 Å thick, with its lowest 50% of atoms held. In rev-vdW-DF2's tests of this slab with Cl, CO and an adatom, a finer k-mesh than the energies' moved an energy of adsorption by up to 0.03 eV (1.5%), a wider cell (where the site was the same) by 0.02 eV (0.8%), and more held layers by 0.02 eV (0.9%), where the percentages are of those energies' mean size. ", "method": "Plane-wave PAW DFT in our DFT code. rev-vdW-DF2 made the structures and vibrations, from starts that learned potentials proposed, and r²SCAN+rVV10, optB88-vdW and RPBE are single points on those structures. optB88-vdW is close kin to rev-vdW-DF2, so their agreement shows little, and RPBE has no dispersion, so it binds large fragments too weakly. A star marks what is adsorbed. Each fragment is alone in its cell on a clean face, where a film that grows is crowded and rough. Energies are electronic, with no zero-point energy unless they say so. The slab is Mo64, with its lowest 32 atoms held, in a cell of 1.12 nm² by 25 Å, with a dipole correction. Its k-mesh is 2×2 shifted for structures and 3×3 for energies, which are extrapolated from a Gaussian smearing of 0.2 eV. Each energy had a search for lower electronic states. rev-vdW-DF2's also tested for a magnet, and the other methods have spin only where it found one. Wavenumbers are with the slab held still, so by the reduced mass the stretch of a bond to one of its atoms is too low, by up to about half where that atom is much the lighter. Reactants and products are each at their lowest found, and apart, from runs that aren't among those timed here. Free molecules and solids were relaxed in rev-vdW-DF2 too, in cells and meshes of their own, and each method has one cutoff for them and the slab. Atoms count as bonded within 1.22 times the sum of their covalent radii plus 0.1 Å, and hollows of different stacking aren't told apart.", "search": "The learned potential PET-MAD began 36 scans and 80 guesses with the bonds half made, and refined the lowest, which it also tried at 24 other places. Another learned potential climbed from 32 copies of the lowest tops. DFT tried 1 of the lowest paths, and a lower one may exist. Moves between sites and conformers are taken to be faster than the step. One calculator jumped between all these structures, which is the likely cause of any warning on its trajectory's energy.", "known_errors": ["Against 15 barriers of small molecules on Ru, Rh, Ir and NiAl, derived from measurements (three are those of functionals that match molecular beams, one of them RPBE), the mean absolute error was 0.41 eV (46% of the mean size) in rev-vdW-DF2, 0.50 (55%) in r²SCAN+rVV10, 0.35 (39%) in optB88-vdW and 0.16 (18%) in RPBE. On average rev-vdW-DF2 put the 7 from the gas 0.56 eV (77%) too low, the 5 splittings on the surface 0.29 eV (31%) too low and the 3 recombinations 0.28 eV (22%) too high. In rev-vdW-DF2, 29 differences between them of over 0.2 eV (0.87 on average) were 58% off, and 86% had the right sign. So rev-vdW-DF2 missed our pass mark (0.2 eV and 25%, with differences under 50% off and 85% right in sign). RPBE met it. Trends between faces are barely tested. No measured case had a halogen, a precursor or a large ligand, or was on Mo or a silicide.", "In all 26 whole reactions that were checked against tabulated enthalpies (of metal halides, carbonyls and RuO₄), all four methods put the way from the gaseous precursor to the film too far uphill, by a mean 1.6 to 1.9 eV a molecule (47% to 57% of the mean size). Their spread doesn't show this error, and how it's shared among the steps is unknown.", "A random 162 steps were searched again on PET-MAD alone, about three times as hard and from another seed. In rev-vdW-DF2 its top was over 0.1 eV lower (about 14% of a typical barrier) in 24, and that much higher in 11. Only 10 of the lower ones were converged saddles that lead to the products, and those were at most 0.5 eV lower.", "As a test of the program alone, VASP made r²SCAN+rVV10 single points on the same structures for 1099 steps of smaller fragments without spin. Its barriers differed from our DFT code's by a mean 0.004 eV (0.6% of their mean size), and by at most 0.03."], "outcome": "On the lowest proposed path DFT found no saddle, and its start relaxed straight to the products. The top is no stationary point: DFT relaxed it with its reacting coordinates held where PET-MAD's path was highest, and with springs on any other bond within the adsorbate that was about to part.", "top_above_the_free_molecule_eV": {"rev-vdW-DF2": -1.9, "r²SCAN+rVV10": -2.03, "optB88-vdW": -1.78, "RPBE": -0.43, "range": "1.60 eV, 104% of their mean size (0.25 eV without RPBE)", "signs": "agree"}, "rates": {"about": "By transition-state theory, at kT/h over the highest in free energy of the top and the two sides, with no tunnelling, diffusion or count of equivalent paths. Where two fragments meet, a constant is per site, and is to be multiplied by both coverages. The adsorbate's atoms vibrate harmonically on a rigid slab, with imaginary modes and those under 50 cm⁻¹ raised to that, which understates the entropy of what is loosely bound.", "°C": [200, 300, 400], "backward": {"rev-vdW-DF2_zero_point_change_to_the_top_eV": 0.0, "rev-vdW-DF2_prefactor_over_the_top_at_300_°C_per_s": "1.8e+13", "log10_rate_constant_per_s": {"rev-vdW-DF2": [6.9, 8.1, 8.9], "r²SCAN+rVV10": [5.7, 7.0, 8.0], "optB88-vdW": [6.9, 8.1, 8.9], "RPBE": [6.0, 7.3, 8.2], "range": [1.2, 1.1, 0.9], "range_without_RPBE": [1.2, 1.1, 0.9]}}}, "in_rev-vdW-DF2": {"apart": {"AlCl2*": "Al to 3 Mo; Cl to 1 Mo (×2)", "CH3*": "C to 3 Mo"}, "along_the_path": {"top": {"eV_against_the_top_on_the_structures_mesh": 0.0, "parting_Al1–C2_Å": 3.21, "bonded": "Al to 3 Mo; C to 2 Mo; H to 1 Mo; Cl to 3 Mo; Cl to 1 Mo"}, "after": {"eV_against_the_top_on_the_structures_mesh": -0.25, "parting_Al1–C2_Å": 2.95, "bonded": "Al to 3 Mo; C to 3 Mo; H to 1 Mo; Cl to 3 Mo; Cl to 1 Mo"}}, "at_the_top": {"bonds_to_the_slab_Å": {"Al1–Mo(s)": [2.6, 2.63, 2.89], "C2–Mo(s)": [2.3, 2.44], "H3–Mo(s)": [2.04], "Cl6–Mo(s)": [2.52, 2.7, 2.7], "Cl7–Mo(s)": [2.68]}, "own_bonds_Å": {"C2–H3": 1.15, "C2–H4": 1.1, "C2–H5": 1.1, "Al1–Cl6": 2.71, "Al1–Cl7": 2.24}, "bader_charge_e": -0.91, "bader_charges_e": {"Al1": 1.03, "C2": -0.47, "H3": -0.03, "H4": 0.0, "H5": 0.01, "Cl6": -0.68, "Cl7": -0.78}, "work_function_eV": {"clean": 4.84, "with_it": 4.45}, "d_band_centre_of_the_bonded_atoms_when_clean_eV": -0.21, "largest_move_of_a_slab_atom_Å": 0.18, "wavenumbers_cm-1": "117i 34 49 85 98 106 153 191 226 232 277 386 398 575 676 1247 1268 1416 2454 2917 2981", "structure_Å": "Al1 0.00 0.00 2.14; C2 3.08 0.91 2.01; H3 4.23 0.86 2.07; H4 2.85 1.88 2.47; H5 2.79 0.12 2.72; Cl6 -2.37 1.33 2.04; Cl7 -0.65 -2.05 2.77; Mo(s) 1.54 0.62 0.15; Mo(s) -0.39 -2.02 0.11; Mo(s) -1.27 0.55 -0.09; Mo(s) 4.23 0.54 0.06; Mo(s) -4.04 0.61 0.04; Mo(s) -2.24 3.16 0.06"}}, "notes": ["Al(CH3)Cl2* has no energy, as it relaxed to Al(CH3)* + 2 Cl*.", "Past the top further bonds part, to give AlCl* + CH3* + Cl*, so the path doesn't end at the equation's products, and any backward rate follows only from detailed balance.", "No barrier was sought between the gas and its adsorbed state."], "run_times": ["a search for a fragment's poses with the learned potential PET-MAD (71 atoms): 333 s on 16 vCPUs (AMD EPYC).", "a search for a step's saddles with the learned potential PET-MAD (71 atoms): 2,760 s on 16 vCPUs (AMD EPYC).", "rev-vdW-DF2 search for a saddle and its ends in our DFT code, with the learned potential PET-MAD choosing the steps, 2 runs (71 atoms): 662 to 1,243 s each on 16 vCPUs (Intel Xeon).", "rev-vdW-DF2 relaxation of a slab in our DFT code (64 atoms): 29 s on 16 vCPUs (AMD EPYC).", "rev-vdW-DF2 single point on a slab in our DFT code, with a search for lower electronic states, 3 runs (64 to 71 atoms): 20 to 740 s each on 16 vCPUs (AMD EPYC, Intel Xeon).", "r²SCAN+rVV10 single point on a slab in our DFT code, with a search for lower electronic states, 2 runs (64 to 71 atoms): 166 to 405 s each on 16 vCPUs (AMD EPYC, Intel Xeon).", "optB88-vdW single point on a slab in our DFT code, with a search for lower electronic states, 2 runs (64 to 71 atoms): 41 to 288 s each on 16 vCPUs (AMD EPYC, Intel Xeon).", "RPBE single point on a slab in our DFT code, with a search for lower electronic states, 2 runs (64 to 71 atoms): 45 to 193 s each on 16 vCPUs (AMD EPYC, Intel Xeon).", "searches for saddles and their ends with a learned potential, and not DFT (71 atoms): 33 s on one shared H100.", "rev-vdW-DF2 force constants of an adsorbate by finite differences in our DFT code, 2 runs (71 atoms): 373 to 524 s each on 16 vCPUs (AMD EPYC, Intel Xeon)."]}